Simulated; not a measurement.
{"formula": "Pt5GaP", "space_group": "P4/mmm", "property": "Seebeck coefficient against doping and temperature", "of": {"carriers": "holes"}, "method": {"name": "Boltzmann equation at a constant relaxation time, on r²SCAN's bands with spin–orbit coupling", "program": "The DFT code and BoltzTraP2 26.3.1", "known_error": "In our tests on six undoped semimetals at 300 K, it had the wrong sign in four, and missed the measured coefficients by 9 to 177 μV/K. In later tests with the DFT code on ScAs and WSi₂, whose bands overlap by over 1 eV, it had the right signs, and missed their small coefficients by up to 7 μV/K. Our only test on a doped crystal whose bands overlap by over 0.1 eV in r²SCAN was Cu₃SbSe₄, which is really a semiconductor, and there it missed measured coefficients by up to 340 μV/K."}, "notes": ["Each mass is that of one parabolic band with as many holes and the same conductivity or Seebeck coefficient. Those are of the holes alone, and count the undoped crystal's own among them.", "The values without an axis are for grains of all orientations side by side.", "While one sign of carrier conducts, the coefficient depends on how the relaxation time changes with energy, and not on its length. The second set of values has scattering in proportion to the density of states, which in doped crystals missed measurements by more, nearly always falling short, and sometimes had the wrong sign. Among undoped semimetals it had the measured sign in CoSi, NbP, NbAs, TaAs and ScAs, but on r²SCAN's bands not in Fe₂VAl.", "Doping only moves the Fermi level in the static crystal's bands, which is crude at 10²¹ per cm³. Phonon drag and polarons are left out, and whether the crystal can be so doped or so heated isn't calculated."], "caution": "Some of these results are doubtful; see the notes after them.", "values": {"net_doping_per_cm3": [1e+18, 1e+19, 1e+20, 1e+21], "seebeck_coefficient_microvolt_per_K": {"300 K": [0, 1, 1, 5], "600 K": [0, 0, 1, 7], "900 K": [-3, -3, -2, 7]}, "seebeck_coefficient_with_scattering_by_density_of_states_microvolt_per_K": {"300 K": [4, 4, 4, 2], "600 K": [7, 7, 6, 0], "900 K": [7, 7, 7, -3]}, "seebeck_coefficient_by_axis_microvolt_per_K": {"a": {"300 K": [5, 5, 5, 9], "600 K": [7, 7, 8, 15], "900 K": [6, 6, 8, 18]}, "c": {"300 K": [-5, -5, -5, -2], "600 K": [-10, -10, -10, -7], "900 K": [-16, -16, -15, -11]}}, "conductivity_over_relaxation_time_1e18_per_ohm_m_s": {"300 K": [150, 150, 150, 160], "600 K": [160, 160, 160, 160], "900 K": [160, 160, 160, 160]}, "conductivity_over_relaxation_time_by_axis_1e18_per_ohm_m_s": {"a": {"300 K": [130, 130, 130, 150], "600 K": [140, 140, 140, 150], "900 K": [140, 140, 140, 150]}, "c": {"300 K": [200, 200, 190, 190], "600 K": [200, 200, 200, 190], "900 K": [200, 200, 200, 190]}}, "undoped_seebeck_coefficient_microvolt_per_K": {"300 K": 0, "600 K": 0, "900 K": -3}, "undoped_seebeck_coefficient_with_scattering_by_density_of_states_microvolt_per_K": {"300 K": 4, "600 K": 7, "900 K": 8}, "undoped_seebeck_coefficient_by_axis_microvolt_per_K": {"a": {"300 K": 5, "600 K": 7, "900 K": 6}, "c": {"300 K": -5, "600 K": -10, "900 K": -16}}, "undoped_conductivity_over_relaxation_time_1e18_per_ohm_m_s": {"300 K": 150, "600 K": 160, "900 K": 160}, "undoped_conductivity_over_relaxation_time_by_axis_1e18_per_ohm_m_s": {"a": {"300 K": 130, "600 K": 140, "900 K": 140}, "c": {"300 K": 200, "600 K": 200, "900 K": 200}}, "undoped_carriers_of_each_sign_per_cm3": {"300 K": 1.2e+21, "600 K": 1.3e+21, "900 K": 1.4e+21}, "fermi_level_below_the_valence_band_top_eV": {"300 K": [0.63, 0.63, 0.64, 0.74], "600 K": [0.63, 0.63, 0.64, 0.74], "900 K": [0.63, 0.64, 0.64, 0.73]}, "conductivity_mass_in_electron_masses": {"300 K": [0.38, 0.38, 0.38, 0.45], "600 K": [0.39, 0.39, 0.39, 0.45], "900 K": [0.41, 0.41, 0.42, 0.47]}, "seebeck_mass_in_electron_masses": {"300 K": [0.53, 0.53, 0.55, 0.7], "600 K": [0.53, 0.54, 0.55, 0.67], "900 K": [0.56, 0.56, 0.57, 0.67]}, "highest_power_factor_over_relaxation_time_1e10_W_per_m_K2_s": {"300 K": 0.36, "600 K": 0.78, "900 K": 0.76}, "doping_at_that_power_factor_per_cm3": {"300 K": 1e+21, "600 K": 1e+21, "900 K": 1e+21}, "seebeck_coefficient_at_that_power_factor_microvolt_per_K": {"300 K": 5, "600 K": 7, "900 K": 7}, "overlap_of_these_bands_eV": 1.11}, "structure": {"cell": {"a": 3.913, "c": 6.888}, "sites": [["Pt", "1a", 0, 0, 0], ["Pt", "4i", 0, 0.5, 0.2903], ["Ga", "1c", 0.5, 0.5, 0], ["P", "1b", 0, 0, 0.5]], "relaxed_in": "r²SCAN", "starting_structure": "a calculated one from the Materials Project"}, "ground_state": {"method": "r²SCAN", "program": "dft", "energy_above_hull_meV_per_atom": 0, "magnetic_order": "none"}, "notes_on_the_results": {"notes": ["The undoped crystal's own electrons and holes change the coefficient by 10 μV/K or more up to 10²⁰ per cm³ at 300 K, up to 10²¹ at 600 K and up to 10²¹ at 900 K, and the second set's often at heavier doping and lower temperature too. Those values, of which some even have their sign reversed, hang on the overlap, and on giving electrons and holes the same relaxation time. r²SCAN can close a real gap. HSE06 gives these bands no gap.", "The bands have an overlap of 1.11 eV, against an overlap of 1.12 eV without spin–orbit coupling. A narrow gap or an overlap can change much with the method, and these results with it.", "Within 0.3 eV of their top, the valence bands have maxima at a point near k = (0.01, 0.01, 0.35) (2 valleys). Here k is in the reciprocal axes of the conventional cell. Valleys with a barrier of under 15 meV between them count as one.", "BoltzTraP2 interpolated the bands from 804 k-points that symmetry leaves distinct, and misses further points in and around the overlap by about 3 meV.", "If the real crystal has a gap, even HSE06 may leave it too narrow or closed, since the structure was relaxed without one, which can move the bonds that set it.", "The undoped values hang on the overlap, and the coefficient above all on the assumption that electrons and holes have the same relaxation time. At 900 K the two sets disagree even in its sign, so the bands alone don't settle it.", "The highest power factor is sought among the dopings of 10¹⁷ to 10²¹ per cm³ that give the coefficient the carriers' own sign, and leave the Fermi level within 0.5 eV of the overlap. At 300, 600 and 900 K it is still rising at one of those limits. At 300, 600 and 900 K its coefficient is under 100 μV/K in size, so the carriers' own conduction of heat would leave a poor thermoelectric."]}, "run_times": {"this_property": ["r²SCAN+SOC single point with band energies, 4 runs (7 atoms, 486 k-points): from 14 s (bands at 50 k-points) to 32 s (bands at 260 k-points) on 16 vCPUs (AMD EPYC), summing to 1.7 min.", "BoltzTraP2, band interpolation and Boltzmann transport (7 atoms, 10 bands, 804 irreducible k-points): 34 s on 4 vCPUs (Intel Xeon).", "BoltzTraP2, band interpolation and search for valleys (7 atoms, 10 bands, 804 irreducible k-points): 31 s on 4 vCPUs (Intel Xeon).", "Together these used 31 vCPU-minutes."]}}